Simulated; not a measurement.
{"material": "amorphous SiO₂/largely crystalline HfO₂ with an oxide layer of 75% Ca and 25% In", "family": "dipole layers between amorphous silica and largely crystalline hafnia", "design": {"dopant": "In", "codopant": "Ca", "share": 75}, "added_cations_1e14_per_cm2": {"Ca": 5.44, "In": 1.81}, "method": "Learned potentials made this structure. NEP89 quenched the two films, and PET-MAD relaxed them, and then, with every mass set to 25 u, melted the middle of the stack at 5000 K, held it at 3200 K for 4.5 ps, cooled it to 1400 K in 9 ps and then to 100 K, and relaxed it. r²SCAN at 500 eV (PAW, Γ point, dipole correction) then relaxed it for up to 12 steps, towards 0.12 eV/Å. Atoms tagged 0 stayed where the potentials put them, and those tagged 2 moved as one body. The undoped stacks' and crystalline oxides' values were calculated beforehand in the DFT code, with the same PAW files. A threshold shift is the vacuum step of a blank, which is the same stack with a layer of HfO₂, less this stack's.", "check_against_measurements": "This method missed its check: for six elements, differences between mean shifts were 0.32 V off, where 0.25 was allowed and predicting no change gives 0.44. That supports a large change's direction, and not its size. The other quantities are unchecked. No measured shift was compared for Ca. No measured shift was compared for In.", "limits": "There is no silicon channel, gate metal or fixed charge, and the layer was put at the interface by hand. The potentials have no explicit long-range electrostatics. PET-MAD's energies favour large dipoles more than r²SCAN's do, so it probably exaggerates differences between layers. The slab's free faces can set its gap. The melt's height is fixed by an assumed volume for each oxide, which the added thickness mostly repeats.", "note": "This is one small glass. Its step scatters from glass to glass by 0.6 to 1.2 V, depending on the layer, so only the mean of many is a prediction. A state's shares are as the DFT code divides it among the atoms, and another division would give other shares.", "zero_of_the_shifts": "The blank only adds HfO₂ to HfO₂, which should shift nothing, yet its vacuum step lies 0.26 ± 0.05 V from that of the stack with no layer, for an unknown cause. So the zero of these shifts is unsure by about that much, and those from the blank were mostly more negative than the measured ones.", "threshold_shift_of_all_cells_V": {"mean": -0.703, "standard_error": 0.071, "cells": 127, "mean_from_the_stack_with_no_layer": -0.442}, "r2SCAN": {"vacuum_step_hafnia_less_silica_eV": -1.029, "slab_gap_eV": 4.011, "highest_filled_state_shares": {"O": 0.95, "Si": 0.04, "Hf": 0.0, "In": 0.0, "Ca": 0.01}, "lowest_empty_state_shares": {"O": 0.54, "Si": 0.03, "Hf": 0.22, "In": 0.17, "Ca": 0.04}, "threshold_shift_V": -0.589, "largest_force_left_eV_per_angstrom": 0.06, "dopants": {"Ca": {"effective_coordination_number": 4.64, "oxygen_bond_angstrom": 2.337, "share_of_its_oxygens_on_Si": 0.71, "share_of_its_oxygens_on_Hf": 0.33}, "In": {"effective_coordination_number": 5.73, "oxygen_bond_angstrom": 2.174, "share_of_its_oxygens_on_Si": 0.33, "share_of_its_oxygens_on_Hf": 0.75}}, "Si_O_Si_bridges": 40, "oxygens_on_one_Si": 16, "O_O_bonds": 0}, "structure_from_the_learned_potentials": {"cell_angstrom": [10.5, 10.5, 29.0], "elements": "O O O O O O Si Si O Si Si O Si Si O O O Si O O O O O Si O Si O O O O O O Si O O Si Si Si O Si O O O O Si O O O Si O O Si Si Si O Si O O O Si O Si O O O Si O O O Si O O O Hf O Hf O O Hf O O O O O Hf Hf O O O O O O Hf O Hf O O O O Hf O O O O O O Hf Hf Hf Hf O O Hf O O O Hf Hf O O O Hf O O O Hf Hf Hf O Hf O O O Hf Hf O O Hf O O O O O Hf O O In O O O Ca In Ca O Ca Ca O O Ca O Ca", "tags": "01001011010111000000111110000110010111011001010100001110001000111111111121122112221212221211211211112221111212112222212221212222212112111211211111111111111111111", "positions_angstrom": [[6.141, 8.973, 7.52], [8.274, 3.633, 10.984], [9.391, 1.949, 9.28], [10.166, 5.298, 6.474], [1.072, 7.615, 9.967], [6.963, 2.756, 8.632], [8.34, 3.228, 9.399], [0.336, 10.272, 14.965], [1.742, 6.793, 5.702], [4.261, 8.635, 10.704], [8.683, 5.002, 7.08], [9.114, 0.463, 11.37], [7.737, 5.012, 11.812], [3.047, 2.025, 12.507], [5.403, 3.307, 6.674], [3.148, 7.397, 7.878], [1.824, 9.548, 8.203], [3.17, 6.574, 6.474], [3.683, 3.306, 8.652], [4.172, 9.455, 9.269], [5.468, 9.189, 11.603], [8.74, 2.164, 13.531], [7.794, 8.143, 12.537], [3.143, 3.46, 10.18], [4.514, 7.096, 10.366], [0.199, 6.823, 6.224], [8.494, 9.266, 6.796], [4.538, 7.1, 5.746], [6.724, 8.22, 5.224], [1.642, 3.866, 10.46], [0.427, 1.337, 15.427], [7.877, 6.436, 6.858], [0.592, 8.653, 8.79], [2.079, 6.052, 12.248], [10.077, 9.801, 9.273], [9.025, 0.43, 9.747], [9.211, 7.316, 12.852], [4.483, 1.986, 16.385], [7.638, 0.006, 9.034], [6.477, 9.087, 12.904], [3.497, 2.036, 10.935], [3.407, 5.007, 6.726], [8.854, 4.558, 8.653], [0.183, 7.97, 12.261], [5.357, 8.448, 6.163], [7.231, 4.744, 13.284], [4.016, 9.436, 6.505], [3.858, 0.902, 13.296], [8.147, 7.855, 6.014], [7.968, 3.675, 6.394], [6.979, 1.038, 6.687], [7.304, 10.127, 7.508], [2.717, 5.02, 13.454], [5.196, 5.661, 10.144], [7.144, 0.066, 13.121], [4.506, 4.257, 7.641], [0.11, 7.644, 7.626], [5.345, 5.358, 8.554], [5.527, 8.708, 14.18], [3.329, 9.028, 7.953], [9.567, 7.525, 5.246], [6.842, 2.643, 7.022], [6.661, 5.684, 10.81], [9.737, 10.24, 13.709], [2.774, 8.595, 11.55], [8.621, 0.701, 12.958], [4.24, 4.559, 10.793], [1.441, 1.841, 12.622], [9.111, 5.931, 11.902], [1.557, 7.402, 11.52], [9.35, 7.033, 14.378], [3.871, 5.716, 14.299], [10.308, 3.633, 23.774], [3.152, 9.455, 18.086], [3.519, 7.81, 19.333], [10.306, 10.323, 22.248], [5.057, 9.205, 21.961], [8.452, 5.38, 18.046], [5.161, 6.645, 19.523], [5.056, 6.483, 21.762], [5.057, 3.953, 21.952], [6.805, 3.634, 23.771], [6.682, 2.57, 19.761], [8.556, 9.208, 21.955], [5.031, 1.293, 19.67], [6.806, 5.072, 22.242], [10.309, 6.439, 23.713], [10.304, 1.19, 23.725], [6.796, 5.276, 20.026], [1.556, 9.203, 21.956], [10.322, 5.678, 20.034], [3.38, 5.324, 20.097], [1.556, 7.731, 23.345], [1.579, 2.803, 17.858], [3.288, 4.001, 18.363], [8.557, 3.958, 21.959], [6.845, 4.172, 16.179], [3.521, 0.693, 16.442], [10.179, 3.948, 16.228], [6.906, 9.182, 18.627], [5.064, 1.232, 21.764], [8.556, 6.486, 21.759], [3.304, 8.879, 23.776], [6.833, 0.084, 20.169], [5.935, 7.611, 17.797], [1.491, 0.172, 18.099], [6.812, 4.028, 18.179], [1.556, 2.484, 23.35], [8.424, 6.56, 19.679], [5.056, 7.732, 23.348], [8.795, 8.139, 18.542], [10.284, 2.633, 19.834], [10.309, 5.07, 22.242], [3.307, 6.436, 23.717], [1.561, 6.48, 21.759], [10.305, 8.88, 23.772], [3.306, 10.317, 22.247], [10.23, 9.548, 18.156], [6.806, 6.44, 23.716], [6.807, 8.881, 23.774], [8.558, 1.238, 21.764], [1.51, 1.489, 19.623], [1.558, 3.951, 21.955], [6.776, 7.851, 20.144], [3.308, 3.631, 23.772], [3.308, 5.069, 22.242], [8.556, 7.736, 23.344], [5.058, 2.486, 23.346], [3.309, 1.189, 23.717], [8.484, 1.512, 19.608], [1.553, 1.231, 21.767], [3.235, 0.09, 20.084], [5.73, 1.828, 15.416], [6.807, 10.323, 22.249], [1.331, 3.031, 15.75], [10.236, 0.081, 20.044], [1.673, 9.747, 14.244], [8.557, 2.485, 23.351], [8.433, 2.751, 17.974], [1.726, 5.324, 18.099], [6.811, 1.191, 23.724], [3.437, 8.559, 16.355], [3.292, 2.606, 19.812], [1.752, 6.616, 19.611], [4.993, 2.488, 17.893], [10.254, 9.441, 16.192], [10.252, 4.116, 18.328], [1.14, 8.19, 18.61], [1.38, 4.401, 14.168], [3.45, 3.557, 13.044], [8.083, 2.109, 15.786], [3.738, 9.92, 14.728], [0.146, 3.61, 12.06], [3.466, 3.307, 16.111], [8.625, 5.44, 15.574], [1.024, 10.243, 12.122], [5.113, 10.21, 18.336], [4.964, 5.167, 18.059], [4.889, 7.015, 15.824], [8.356, 0.128, 18.048], [5.476, 3.841, 14.27]]}, "structure_after_r2SCAN": {"cell_angstrom": [10.5, 10.5, 29.0], "elements": "O O O O O O Si Si O Si Si O Si Si O O O Si O O O O O Si O Si O O O O O O Si O O Si Si Si O Si O O O O Si O O O Si O O Si Si Si O Si O O O Si O Si O O O Si O O O Si O O O Hf O Hf O O Hf O O O O O Hf Hf O O O O O O Hf O Hf O O O O Hf O O O O O O Hf Hf Hf Hf O O Hf O O O Hf Hf O O O Hf O O O Hf Hf Hf O Hf O O O Hf Hf O O Hf O O O O O Hf O O In O O O Ca In Ca O Ca Ca O O Ca O Ca", "tags": "01001011010111000000111110000110010111011001010100001110001000111111111121122112221212221211211211112221111212112222212221212222212112111211211111111111111111111", "positions_angstrom": [[6.141, 8.973, 7.52], [8.267, 3.677, 10.97], [9.391, 1.949, 9.28], [10.166, 5.298, 6.474], [1.082, 7.601, 9.934], [6.963, 2.756, 8.632], [8.342, 3.229, 9.398], [0.297, 10.379, 14.927], [1.742, 6.793, 5.702], [4.247, 8.668, 10.71], [8.683, 5.002, 7.08], [9.093, 0.479, 11.351], [7.744, 5.071, 11.777], [3.028, 2.12, 12.514], [5.403, 3.307, 6.674], [3.148, 7.397, 7.878], [1.824, 9.548, 8.203], [3.17, 6.574, 6.474], [3.683, 3.306, 8.652], [4.172, 9.455, 9.269], [5.428, 9.267, 11.607], [8.744, 2.254, 13.451], [7.756, 8.234, 12.464], [3.122, 3.496, 10.167], [4.511, 7.129, 10.383], [0.199, 6.823, 6.224], [8.494, 9.266, 6.796], [4.538, 7.1, 5.746], [6.724, 8.22, 5.224], [1.617, 3.895, 10.428], [0.363, 1.445, 15.391], [7.877, 6.436, 6.858], [0.592, 8.653, 8.79], [2.037, 6.12, 12.198], [10.077, 9.801, 9.273], [9.024, 0.43, 9.738], [9.18, 7.424, 12.773], [4.399, 2.204, 16.304], [7.638, 0.006, 9.034], [6.454, 9.176, 12.89], [3.472, 2.09, 10.945], [3.407, 5.007, 6.726], [8.854, 4.558, 8.653], [0.152, 8.076, 12.19], [5.357, 8.448, 6.163], [7.269, 4.833, 13.265], [4.016, 9.436, 6.505], [3.847, 1.0, 13.292], [8.147, 7.855, 6.014], [7.968, 3.675, 6.394], [6.979, 1.038, 6.687], [7.304, 10.127, 7.508], [2.666, 5.124, 13.415], [5.179, 5.694, 10.133], [7.124, 0.153, 13.106], [4.506, 4.257, 7.641], [0.11, 7.644, 7.626], [5.345, 5.358, 8.554], [5.527, 8.804, 14.181], [3.329, 9.028, 7.953], [9.567, 7.525, 5.246], [6.842, 2.643, 7.022], [6.644, 5.716, 10.793], [9.723, 10.324, 13.662], [2.748, 8.657, 11.525], [8.605, 0.777, 12.923], [4.212, 4.601, 10.776], [1.423, 1.932, 12.636], [9.094, 6.026, 11.837], [1.529, 7.474, 11.493], [9.334, 7.181, 14.301], [3.82, 5.854, 14.231], [10.194, 3.902, 23.68], [3.04, 9.677, 18.044], [3.417, 8.046, 19.277], [10.192, 10.593, 22.155], [4.943, 9.474, 21.868], [8.358, 5.624, 17.949], [5.058, 6.898, 19.441], [4.942, 6.752, 21.668], [4.943, 4.223, 21.858], [6.69, 3.903, 23.678], [6.572, 2.827, 19.675], [8.442, 9.478, 21.862], [4.93, 1.54, 19.58], [6.692, 5.341, 22.148], [10.195, 6.709, 23.62], [10.19, 1.459, 23.632], [6.679, 5.525, 19.919], [1.441, 9.473, 21.863], [10.21, 5.927, 19.947], [3.273, 5.564, 20.0], [1.442, 8.0, 23.252], [1.489, 3.04, 17.775], [3.182, 4.246, 18.282], [8.443, 4.228, 21.866], [6.722, 4.446, 16.096], [3.448, 0.902, 16.363], [10.067, 4.073, 16.113], [6.818, 9.428, 18.549], [4.95, 1.502, 21.671], [8.442, 6.755, 21.666], [3.189, 9.149, 23.682], [6.743, 0.343, 20.074], [5.879, 7.834, 17.727], [1.39, 0.424, 18.009], [6.695, 4.275, 18.092], [1.442, 2.754, 23.257], [8.312, 6.804, 19.592], [4.942, 8.002, 23.255], [8.716, 8.403, 18.525], [10.174, 2.891, 19.722], [10.194, 5.339, 22.149], [3.193, 6.706, 23.624], [1.447, 6.75, 21.666], [10.191, 9.15, 23.679], [3.192, 10.587, 22.154], [10.139, 9.788, 18.086], [6.692, 6.709, 23.623], [6.693, 9.151, 23.681], [8.443, 1.507, 21.671], [1.403, 1.736, 19.537], [1.444, 4.221, 21.862], [6.659, 8.109, 20.072], [3.194, 3.9, 23.679], [3.193, 5.339, 22.149], [8.442, 8.005, 23.25], [4.944, 2.755, 23.253], [3.195, 1.458, 23.623], [8.377, 1.761, 19.512], [1.438, 1.5, 21.674], [3.121, 0.34, 19.989], [5.672, 2.052, 15.364], [6.693, 10.593, 22.156], [1.24, 3.155, 15.684], [10.131, 0.345, 19.958], [1.646, 9.855, 14.222], [8.443, 2.755, 23.257], [8.308, 3.006, 17.884], [1.612, 5.566, 18.008], [6.697, 1.46, 23.631], [3.402, 8.732, 16.345], [3.194, 2.852, 19.722], [1.645, 6.854, 19.527], [4.893, 2.73, 17.808], [10.2, 9.542, 16.14], [10.151, 4.369, 18.216], [1.064, 8.454, 18.564], [1.317, 4.514, 14.1], [3.409, 3.661, 13.026], [8.019, 2.337, 15.696], [3.713, 10.038, 14.717], [0.128, 3.687, 12.045], [3.369, 3.501, 16.012], [8.547, 5.642, 15.506], [1.023, 10.335, 12.102], [5.012, 10.439, 18.277], [4.838, 5.429, 17.944], [4.815, 7.115, 15.837], [8.27, 0.379, 17.939], [5.431, 4.042, 14.202]]}, "run_times": ["melt and quench of 2 cells with the learned potential PET-MAD, 64 runs (161 atoms): 2,178 to 7,550 s each on 4 vCPUs (AMD EPYC, Intel Xeon).", "r²SCAN relaxation, 127 runs (161 atoms): 115 to 838 s each on 16 vCPUs (AMD EPYC, Intel Xeon).", "HSE06 single point, 4 runs (161 atoms): 594 to 730 s each on 16 vCPUs (AMD EPYC)."]}